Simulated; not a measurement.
{"material": "amorphous SiO₂/largely crystalline HfO₂ with an oxide layer of 75% Ag and 25% Mo", "family": "dipole layers between amorphous silica and largely crystalline hafnia", "design": {"dopant": "Mo", "codopant": "Ag", "share": 75}, "added_cations_1e14_per_cm2": {"Ag": 5.44, "Mo": 1.81}, "method": "Learned potentials made this structure. NEP89 quenched the two films, and PET-MAD relaxed them, and then, with every mass set to 25 u, melted the middle of the stack at 5000 K, held it at 3200 K for 4.5 ps, cooled it to 1400 K in 9 ps and then to 100 K, and relaxed it. r²SCAN at 500 eV (PAW, Γ point, dipole correction) then relaxed it for up to 12 steps, towards 0.12 eV/Å. Atoms tagged 0 stayed where the potentials put them, and those tagged 2 moved as one body. The undoped stacks' and crystalline oxides' values were calculated beforehand in the DFT code, with the same PAW files. A threshold shift is the vacuum step of a blank, which is the same stack with a layer of HfO₂, less this stack's.", "check_against_measurements": "This method missed its check: for six elements, differences between mean shifts were 0.32 V off, where 0.25 was allowed and predicting no change gives 0.44. That supports a large change's direction, and not its size. The other quantities are unchecked. No measured shift was compared for Ag. No measured shift was compared for Mo.", "limits": "There is no silicon channel, gate metal or fixed charge, and the layer was put at the interface by hand. The potentials have no explicit long-range electrostatics. PET-MAD's energies favour large dipoles more than r²SCAN's do, so it probably exaggerates differences between layers. The slab's free faces can set its gap. The melt's height is fixed by an assumed volume for each oxide, which the added thickness mostly repeats.", "note": "This is one small glass. Its step scatters from glass to glass by 0.6 to 1.2 V, depending on the layer, so only the mean of many is a prediction. A state's shares are as the DFT code divides it among the atoms, and another division would give other shares.", "zero_of_the_shifts": "The blank only adds HfO₂ to HfO₂, which should shift nothing, yet its vacuum step lies 0.26 ± 0.05 V from that of the stack with no layer, for an unknown cause. So the zero of these shifts is unsure by about that much, and those from the blank were mostly more negative than the measured ones.", "threshold_shift_of_all_cells_V": {"mean": -0.892, "standard_error": 0.084, "cells": 124, "mean_from_the_stack_with_no_layer": -0.617}, "r2SCAN": {"vacuum_step_hafnia_less_silica_eV": 1.62, "slab_gap_eV": 1.913, "highest_filled_state_shares": {"Si": 0.0, "O": 0.54, "Hf": 0.04, "Ag": 0.42, "Mo": 0.0}, "lowest_empty_state_shares": {"Si": 0.01, "O": 0.41, "Hf": 0.02, "Ag": 0.03, "Mo": 0.54}, "threshold_shift_V": -3.013, "largest_force_left_eV_per_angstrom": 0.127, "dopants": {"Ag": {"effective_coordination_number": 3.93, "oxygen_bond_angstrom": 2.364, "share_of_its_oxygens_on_Si": 0.24, "share_of_its_oxygens_on_Hf": 0.68}, "Mo": {"effective_coordination_number": 3.89, "oxygen_bond_angstrom": 1.763, "share_of_its_oxygens_on_Si": 0.12, "share_of_its_oxygens_on_Hf": 0.62}}, "Si_O_Si_bridges": 48, "oxygens_on_one_Si": 1, "O_O_bonds": 0}, "structure_from_the_learned_potentials": {"cell_angstrom": [10.5, 10.5, 29.0], "elements": "Si O O O O O O O O O Si Si O Si O O O O O Si O O Si Si Si O O Si O O O O O Si Si Si Si O O O Si O Si O O Si O Si O O O O O O O Si Si O O Si O Si Si O O Si O O O O O Si Hf Hf O Hf Hf O O O Hf O Hf O O O O O O O O O O O Hf Hf O O O O O O O O O O O Hf O O O Hf O Hf Hf O Hf O O Hf O Hf Hf O O Hf O O Hf O O Hf Hf O Hf O O O Hf O Hf O O Hf Ag O O O O Ag O Ag Ag Mo O O Mo O Ag Ag O", "tags": "01001000000011111010000110011010001111010101011010101011001001100001111011121212221222222221112211222112122112121211121212221112211121211112122111111111111111111", "positions_angstrom": [[1.001, 0.464, 6.196], [0.644, 9.271, 9.97], [0.733, 9.462, 5.569], [10.414, 1.648, 5.854], [2.595, 9.108, 11.846], [9.079, 9.995, 8.533], [3.467, 5.588, 7.408], [7.79, 6.24, 5.208], [2.524, 7.428, 5.583], [0.857, 7.606, 7.521], [3.625, 1.691, 6.659], [9.263, 5.832, 5.79], [9.335, 1.987, 12.186], [3.282, 10.482, 11.317], [4.303, 9.985, 10.074], [7.68, 4.098, 12.09], [7.537, 6.642, 11.41], [1.061, 4.887, 7.757], [0.306, 10.469, 12.299], [0.24, 6.236, 8.15], [2.949, 3.075, 7.146], [9.174, 3.035, 7.887], [0.988, 7.881, 5.918], [8.303, 5.248, 11.182], [2.452, 3.855, 11.215], [4.939, 6.402, 5.26], [7.831, 2.153, 5.83], [0.369, 1.482, 11.506], [0.366, 6.469, 9.721], [4.55, 7.909, 7.34], [4.995, 1.965, 10.079], [6.599, 3.22, 7.887], [0.977, 0.293, 7.802], [2.572, 4.368, 8.02], [7.89, 2.523, 11.72], [0.012, 0.011, 9.086], [0.597, 6.224, 11.311], [7.414, 9.046, 10.384], [10.41, 6.859, 5.198], [5.6, 8.168, 12.138], [3.802, 6.824, 6.375], [7.78, 2.354, 10.094], [9.294, 2.764, 6.264], [8.162, 4.831, 9.601], [5.089, 1.95, 5.992], [6.54, 7.778, 10.88], [2.692, 3.979, 9.592], [7.906, 3.385, 8.864], [1.956, 5.389, 11.614], [3.947, 0.714, 7.893], [4.222, 0.784, 12.358], [9.305, 6.053, 7.415], [10.311, 1.322, 9.964], [6.349, 5.993, 7.37], [1.412, 6.479, 18.232], [4.921, 2.113, 11.721], [7.565, 9.588, 8.864], [6.233, 4.165, 5.433], [0.495, 7.678, 12.065], [6.339, 5.727, 5.763], [6.504, 0.295, 8.638], [4.999, 0.656, 9.142], [0.981, 9.172, 11.596], [2.498, 0.951, 5.748], [7.126, 8.416, 7.844], [6.422, 2.822, 6.3], [9.533, 4.225, 5.538], [9.807, 5.388, 11.757], [5.63, 7.219, 9.654], [3.88, 3.391, 11.901], [2.098, 0.925, 10.807], [5.906, 7.376, 8.075], [10.404, 1.604, 17.455], [8.686, 3.343, 19.668], [10.486, 5.628, 16.07], [8.741, 7.034, 23.373], [5.145, 8.58, 19.631], [1.737, 8.289, 21.789], [4.337, 1.922, 18.42], [1.74, 0.314, 21.984], [3.49, 9.701, 22.273], [5.239, 8.289, 21.791], [4.739, 4.973, 15.872], [10.493, 5.885, 23.797], [3.489, 3.078, 23.744], [8.74, 5.562, 21.987], [10.49, 8.324, 23.746], [5.238, 3.038, 21.788], [6.986, 3.077, 23.743], [6.989, 8.327, 23.748], [3.491, 0.638, 23.797], [5.556, 5.905, 14.067], [3.603, 4.249, 20.157], [4.978, 8.524, 14.962], [3.49, 4.449, 22.273], [10.49, 9.699, 22.275], [1.667, 1.348, 18.411], [1.855, 8.116, 15.326], [10.49, 3.076, 23.742], [6.989, 0.637, 23.802], [1.74, 3.039, 21.788], [4.947, 4.593, 17.994], [3.712, 6.561, 16.824], [3.49, 5.887, 23.8], [2.028, 9.164, 17.94], [8.739, 8.289, 21.791], [5.242, 0.313, 21.983], [1.867, 6.261, 15.905], [6.723, 5.694, 16.312], [5.239, 5.563, 21.984], [3.367, 0.398, 15.999], [6.989, 9.7, 22.277], [4.939, 9.134, 17.728], [1.741, 7.034, 23.371], [5.246, 3.249, 19.554], [1.193, 2.946, 11.807], [3.282, 5.633, 18.723], [8.739, 0.313, 21.988], [2.096, 4.13, 17.485], [5.24, 1.784, 23.371], [6.959, 4.285, 20.135], [8.74, 1.785, 23.373], [5.239, 7.034, 23.373], [6.988, 5.888, 23.797], [3.603, 9.866, 20.184], [3.034, 2.153, 16.856], [9.394, 3.291, 17.659], [10.49, 0.637, 23.798], [1.741, 1.786, 23.371], [7.259, 1.804, 19.292], [10.407, 9.619, 20.09], [1.781, 10.243, 19.534], [6.988, 4.45, 22.272], [9.866, 1.671, 19.619], [10.491, 4.45, 22.272], [4.4, 3.087, 15.739], [9.125, 0.076, 17.593], [2.968, 5.159, 14.744], [8.564, 0.157, 19.514], [1.742, 5.564, 21.981], [0.234, 4.871, 17.956], [3.486, 8.328, 23.743], [8.739, 3.038, 21.789], [3.407, 9.052, 16.434], [2.705, 8.89, 8.643], [6.955, 9.585, 20.14], [6.475, 7.119, 18.876], [10.401, 4.47, 20.012], [8.344, 7.976, 16.889], [1.632, 3.363, 14.236], [8.818, 5.704, 18.471], [6.057, 0.541, 17.725], [10.471, 8.53, 17.334], [5.984, 7.598, 13.882], [1.078, 2.05, 15.947], [3.86, 7.124, 19.756], [7.548, 6.606, 17.599], [6.439, 2.001, 12.301], [10.224, 7.112, 20.216], [9.915, 7.673, 14.673], [7.663, 7.866, 14.168]]}, "structure_after_r2SCAN": {"cell_angstrom": [10.5, 10.5, 29.0], "elements": "Si O O O O O O O O O Si Si O Si O O O O O Si O O Si Si Si O O Si O O O O O Si Si Si Si O O O Si O Si O O Si O Si O O O O O O O Si Si O O Si O Si Si O O Si O O O O O Si Hf Hf O Hf Hf O O O Hf O Hf O O O O O O O O O O O Hf Hf O O O O O O O O O O O Hf O O O Hf O Hf Hf O Hf O O Hf O Hf Hf O O Hf O O Hf O O Hf Hf O Hf O O O Hf O Hf O O Hf Ag O O O O Ag O Ag Ag Mo O O Mo O Ag Ag O", "tags": "01001000000011111010000110011010001111010101011010101011001001100001111011121212221222222221112211222112122112121211121212221112211121211112122111111111111111111", "positions_angstrom": [[1.001, 0.464, 6.196], [0.647, 9.278, 9.97], [0.733, 9.462, 5.569], [10.414, 1.648, 5.854], [2.588, 9.124, 11.838], [9.079, 9.995, 8.533], [3.467, 5.588, 7.408], [7.79, 6.24, 5.208], [2.524, 7.428, 5.583], [0.857, 7.606, 7.521], [3.625, 1.691, 6.659], [9.263, 5.832, 5.79], [9.328, 2.001, 12.17], [3.278, 10.494, 11.311], [4.302, 9.978, 10.069], [7.664, 4.108, 12.082], [7.502, 6.65, 11.419], [1.061, 4.887, 7.757], [0.312, 10.499, 12.275], [0.24, 6.236, 8.15], [2.949, 3.075, 7.146], [9.174, 3.035, 7.887], [0.988, 7.881, 5.918], [8.278, 5.264, 11.178], [2.439, 3.864, 11.211], [4.939, 6.402, 5.26], [7.831, 2.153, 5.83], [0.362, 1.504, 11.492], [0.365, 6.476, 9.712], [4.55, 7.909, 7.34], [4.991, 1.961, 10.077], [6.599, 3.22, 7.887], [0.977, 0.293, 7.802], [2.572, 4.368, 8.02], [7.879, 2.532, 11.722], [0.016, 0.01, 9.089], [0.588, 6.234, 11.312], [7.384, 9.04, 10.381], [10.41, 6.859, 5.198], [5.495, 8.183, 12.103], [3.802, 6.824, 6.375], [7.776, 2.36, 10.092], [9.294, 2.764, 6.264], [8.14, 4.837, 9.594], [5.089, 1.95, 5.992], [6.493, 7.786, 10.906], [2.712, 3.997, 9.584], [7.906, 3.385, 8.864], [1.948, 5.398, 11.595], [3.947, 0.714, 7.893], [4.219, 0.79, 12.35], [9.305, 6.053, 7.415], [10.308, 1.329, 9.948], [6.349, 5.993, 7.37], [1.058, 6.651, 18.208], [4.907, 2.126, 11.722], [7.565, 9.588, 8.864], [6.233, 4.165, 5.433], [0.497, 7.684, 12.034], [6.339, 5.727, 5.763], [6.504, 0.295, 8.638], [4.994, 0.651, 9.146], [0.969, 9.178, 11.612], [2.498, 0.951, 5.748], [7.126, 8.416, 7.844], [6.422, 2.822, 6.3], [9.533, 4.225, 5.538], [9.788, 5.398, 11.727], [5.618, 7.214, 9.648], [3.873, 3.404, 11.882], [2.118, 0.94, 10.769], [5.906, 7.376, 8.075], [10.204, 1.71, 17.562], [8.4, 3.418, 19.763], [10.227, 5.655, 16.061], [8.445, 7.184, 23.473], [4.845, 8.71, 19.768], [1.442, 8.438, 21.889], [4.14, 2.069, 18.531], [1.445, 0.463, 22.083], [3.194, 9.85, 22.372], [4.944, 8.438, 21.891], [4.421, 5.19, 15.968], [10.198, 6.034, 23.896], [3.194, 3.227, 23.844], [8.445, 5.711, 22.087], [10.194, 8.474, 23.845], [4.943, 3.187, 21.887], [6.69, 3.226, 23.843], [6.694, 8.476, 23.848], [3.196, 0.787, 23.897], [5.276, 5.964, 14.062], [3.307, 4.417, 20.249], [4.582, 8.604, 14.9], [3.195, 4.599, 22.372], [10.194, 9.848, 22.375], [1.454, 1.512, 18.55], [1.653, 8.362, 15.44], [10.195, 3.225, 23.842], [6.694, 0.786, 23.902], [1.445, 3.188, 21.887], [4.648, 4.794, 18.088], [3.371, 6.73, 16.92], [3.195, 6.036, 23.9], [1.794, 9.359, 18.053], [8.444, 8.438, 21.891], [4.946, 0.462, 22.083], [1.552, 6.525, 15.965], [6.257, 6.202, 16.401], [4.943, 5.713, 22.084], [3.285, 0.548, 16.175], [6.694, 9.849, 22.377], [4.799, 9.098, 17.796], [1.446, 7.183, 23.471], [4.952, 3.432, 19.678], [1.172, 2.959, 11.74], [2.955, 5.788, 18.814], [8.444, 0.462, 22.088], [1.77, 4.235, 17.636], [4.945, 1.934, 23.471], [6.682, 4.385, 20.231], [8.444, 1.934, 23.472], [4.944, 7.184, 23.473], [6.693, 6.037, 23.897], [3.331, 10.027, 20.28], [2.823, 2.282, 17.002], [9.177, 3.37, 17.736], [10.195, 0.786, 23.898], [1.446, 1.935, 23.47], [7.028, 1.906, 19.339], [10.134, 9.733, 20.187], [1.502, 10.404, 19.67], [6.693, 4.599, 22.372], [9.614, 1.77, 19.728], [10.196, 4.599, 22.372], [4.101, 3.302, 15.839], [8.927, 0.206, 17.67], [2.675, 5.418, 14.799], [8.303, 0.24, 19.587], [1.447, 5.713, 22.081], [-0.081, 4.995, 18.046], [3.19, 8.477, 23.842], [8.444, 3.188, 21.889], [3.179, 9.192, 16.592], [2.709, 8.76, 8.789], [6.653, 9.743, 20.227], [6.151, 7.095, 19.345], [10.083, 4.67, 20.06], [7.926, 8.253, 17.461], [1.406, 3.59, 14.557], [8.38, 5.682, 18.378], [5.808, 0.626, 17.782], [10.197, 8.702, 17.32], [5.658, 7.668, 13.916], [0.889, 2.075, 16.03], [3.475, 7.304, 19.825], [7.093, 6.802, 17.9], [6.427, 2.011, 12.29], [10.176, 7.274, 20.366], [8.832, 6.845, 15.13], [7.313, 8.016, 14.284]]}, "run_times": ["melt and quench of 2 cells with the learned potential PET-MAD, 64 runs (161 atoms): 1,907 to 6,423 s each on 4 vCPUs (AMD EPYC, Intel Xeon).", "r²SCAN relaxation, 124 runs (161 atoms): 119 to 1,151 s each on 16 vCPUs (AMD EPYC, Intel Xeon).", "HSE06 single point, 4 runs (161 atoms): 482 to 932 s each on 16 vCPUs (AMD EPYC, Intel Xeon)."]}